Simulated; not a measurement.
{"formula": "Rb2CaMnCl6", "space_group": "Fm-3m", "property": "Bader charges", "method": {"name": "r²SCAN+U+rVV10 (U = 1.7 eV on Mn), with Bader's analysis of the density", "program": "our DFT code", "known_error": "In our tests on over 100 crystals, our DFT code's and VASP's mean charges of an element differed by 0.01 e in the median, and by about 0.3 e at most, in perchlorates, where our DFT code's match a calculation with all the electrons."}, "notes": ["A Bader charge is not an oxidation state: in a salt it's usually smaller, and in an alloy it also counts how the atoms share the space.", "Our own script averages the atoms' charges, and gives any maximum of the density on a bond between two like atoms of a non-metal or metalloid to those atoms.", "The remaining notes are on the crystal's structure and ground state.", "In our tests on five chlorides and bromides, the gap in r²SCAN with a U was up to 1.5 eV too narrow.", "r²SCAN+U+rVV10 can choose the wrong magnetic order, or give one to a crystal that really has none."], "values": {"mean_charges_e": {"Rb": 0.89, "Ca": 1.58, "Mn": 1.48, "Cl": -0.81}, "mean_basin_volumes_Å3": {"Rb": 29.6, "Ca": 12.4, "Mn": 10.8, "Cl": 32.5}}, "structure": {"cell": {"a": 10.351}, "sites": [["Rb", "8c", 0.25, 0.25, 0.25], ["Ca", "4a", 0, 0, 0], ["Mn", "4b", 0.5, 0.5, 0.5], ["Cl", "24e", 0.2575, 0, 0]], "relaxed_in": "r²SCAN+U+rVV10 (U = 1.7 eV on Mn)", "starting_structure": "a calculated one from the Alexandria database"}, "ground_state": {"method": "r²SCAN+U+rVV10", "program": "our DFT code", "energy_above_hull_meV_per_atom": 10, "magnetic_order": "antiferromagnetic"}, "notes_on_the_results": {"notes": ["The remaining notes are on the crystal's structure and ground state.", "The spins lie 7.3 Å or more apart and hardly couple, so they would be paramagnetic at all but the lowest temperatures."]}, "run_times": {"this_property": ["Our DFT code, r²SCAN+U+rVV10 single point with Bader charges (20 atoms, 108 k-points, spin-polarised): 33 s on 16 vCPUs (Intel Xeon)."]}}